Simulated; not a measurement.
{"formula": "Sc2Te3", "space_group": "Fddd", "property": "point defect", "of": {"defect": "Te vacancy", "site": ["Te", "32h", 0.1247, 0.3749, 0.5419]}, "method": {"name": "HSE06 supercell at one k-point, with the atoms relaxed from where r²SCAN+rVV10 left them after a search in PBEsol, and corrected for its size, with r²SCAN+rVV10's changes of energy in a larger supercell of 120 atoms", "program": "VASP 6.6.1, with our DFT code for the band gap and the permittivities, and pydefect 0.10.1 for the correction", "known_error": "Seven anion vacancies' levels were 0.5 eV from measured ones on average; those tests had no larger supercell and no relaxation in the hybrid."}, "notes": ["An element's sites are numbered in the order in which the structure lists them.", "A shallow level's depth isn't the hybrid's own, since the model takes its mass and permittivity from the study in r²SCAN.", "The remaining notes are on the crystal's structure and ground state.", "With spin–orbit coupling a gap in r²SCAN+rVV10 is usually too narrow, so it needn't be nearer the real one than the gap without."], "caution": "Some of these results are doubtful; see the notes after them.", "structure": {"origin_choice": 2, "cell": {"a": 8.255, "b": 11.661, "c": 24.681}, "sites": [["Sc", "16g", 0.125, 0.125, 0.0428], ["Sc", "16g", 0.125, 0.125, 0.3746], ["Te", "16e", 0.378, 0.125, 0.125], ["Te", "32h", 0.1247, 0.3749, 0.5419]], "relaxed_in": "r²SCAN+rVV10", "starting_structure": "a measured one from the Crystallography Open Database"}, "values": {"host_band_gap_eV": 0.61, "stable_charges": [2, 1, 0], "further_charges_may_be_stable": true, "transition_levels": [{"charges": "+2/+1", "above_valence_band_eV": 0.57, "below_conduction_band_eV": 0.04, "kind": "shallow donor"}, {"charges": "+1/0", "above_valence_band_eV": 0.61, "below_conduction_band_eV": 0.0, "kind": "shallow donor"}]}, "ground_state": {"method": "r²SCAN+rVV10", "program": "our DFT code", "energy_above_hull_meV_per_atom": 0, "magnetic_order": "none"}, "notes_on_the_results": {"notes": ["Charges from +2 to 0 were calculated, in a supercell of 60 atoms whose images lie 11.7 Å apart. There, at one mean-value k-point, away from Γ, VASP relaxed twelve defect structures with PBEsol, and then, with r²SCAN+rVV10, the best at each charge that the defect held. A relaxation stops, often at its first step in the second functional, once it is predicted to gain under 4 meV more in the first or 8 meV in the second, and that gain is counted. One that runs out of steps may have up to 50 meV left. The size correction (after Kumagai and Oba) uses a static permittivity of 22 to 23 by axis, from our DFT code's perturbation theory with r²SCAN. That functional gives this crystal a direct gap of only 0.26 eV, so the permittivity is a rough one, from a coarse k-mesh that avoids the points of high symmetry. Each of two sites of Te had its own search through the charges. The numbers here are for the site Te2, on which the defect costs least in r²SCAN+rVV10, to within 0.1 eV, in mid-gap.", "VASP then relaxed the perfect cell and two of the defect's structures in HSE06, on the same lattice but without dispersion forces. The perfect cell's atoms moved by up to 0.02 Å, which gained 0.02 eV, and the defect's structures were given the same moves beforehand. The valence-band top is the perfect cell's highest level, moved by r²SCAN's step from its k-point to the true top. The gap of 0.61 eV is HSE06's by our DFT code on r²SCAN's structure, plus the 0.01 eV by which relaxing widened it at the cell's k-point. Spin–orbit coupling is left out, and may narrow that gap by up to a few tenths of an eV.", "With r²SCAN+rVV10, VASP also relaxed the states that are stable or nearly so in a larger supercell, of 120 atoms whose images lie 16.0 Å apart, and corrected them likewise. That changed their energies by +0.02 eV at +2. HSE06 wasn't run in that cell, and its energies at those charges are given the same changes.", "As the Fermi level rises through the gap, the defect's charge goes from +2 to +1, then 0. (+2/+1) is shallow: no deeper state of its electron was found, and a hydrogen-like model with a calculated band mass of 0.36 free-electron masses binds it by roughly 0.04 eV. (+1/0) is shallow: no deeper state of its electron was found, and a hydrogen-like model with a calculated band mass of 0.36 free-electron masses binds it by under 0.01 eV. No negative state was found to be stable in the gap.", "Counting from the valence-band top, the study from r²SCAN+rVV10's energies, in HSE06's gap of 0.60 eV on r²SCAN's structure, has (+2/+1) shallow, about 0.04 eV from the conduction-band bottom by a hydrogen-like model; (+1/0) shallow, under 0.01 eV from the conduction-band bottom by a hydrogen-like model.", "At a charge of +2, its 4 nearest Sc (at first 2.89 to 2.94 Å away) move about 0.35 Å outwards.", "In HSE06 some of the charge is in a band at a charge of +1, so that state is left out.", "The defect's own relaxation in HSE06 gained 0.01 eV at +2.", "No run was made at a negative charge, since the search stops where PBEsol shows no level of the defect's own for more electrons, so such a state isn't ruled out.", "The levels on the other site are only for information, and are from r²SCAN+rVV10's energies in the first supercell, counted from HSE06's valence-band top. On Te1 it costs 0.08 eV more in mid-gap, and has (+2/+1) shallow, about 0.04 eV from the conduction-band bottom by a hydrogen-like model; (+1/0) shallow, under 0.01 eV from the conduction-band bottom by a hydrogen-like model.", "These further numbers aren't settled. A state at a charge of +1 isn't counted, since some of the charge is in a band. If it is counted, then by HSE06's own states, at +2 and +1, (+2/+1) lies 0.12 eV inside the conduction band. The energy of so spread an electron depends on the cell. At its one k-point, the perfect crystal's lowest empty level lies 0.38 eV above the conduction-band bottom, and the electron gains up to 0.07 eV by exchange with itself.", "Another form of this crystal is 1 meV per atom lower, so this one may be unstable to a distortion that this supercell can't hold.", "The remaining notes are on the crystal's structure and ground state.", "In r²SCAN+rVV10, a gap as narrow as this crystal's is often half the real one, or less."]}, "run_times": {"this_property": ["Our DFT code, r²SCAN single point (20 atoms, 25 k-points): 12 s on 4 vCPUs (AMD EPYC).", "Our DFT code, r²SCAN single point (20 atoms, 96 k-points): 12 s on 16 vCPUs (AMD EPYC).", "Our DFT code, r²SCAN single point with band energies, 2 runs (20 atoms, 48 k-points): 14 s (bands at 18 k-points) and 26 s (bands at 63 k-points) on 16 vCPUs (AMD EPYC).", "Our DFT code, HSE06 single point with band energies, 2 runs (20 atoms, 32 k-points): 2.6 min (bands at 4 k-points) and 3.7 min (bands at 1 k-point) on 32 vCPUs (AMD EPYC).", "Our DFT code, r²SCAN single point with band energies (20 atoms, 32 k-points, bands at 4 k-points): 3 s on one H100 GPU.", "Our DFT code, r²SCAN DFPT permittivity and Born charges with their ground state (20 atoms, 15 k-points): 76 s on one H100 GPU.", "Our DFT code, r²SCAN DFPT Γ-point phonons with their ground state (20 atoms, 15 k-points): 39 min on 16 vCPUs (AMD EPYC).", "pydefect, finite-size charge corrections, 11 runs: 2 to 3 s each on 4 vCPUs, summing to 28 s.", "Its runs, timed or not, include those on the perfect crystal, and the semilocal search for the defect's structures."]}}